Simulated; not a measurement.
{"formula": "K2Pb(BO3)2", "space_group": "R-3m", "property": "refractive index and optical absorption", "method": {"name": "r²SCAN by independent particles, moved to HSE06's gap, without excitons, local fields, phonons or spin–orbit coupling", "program": "dft", "known_error": "In our tests on 54 crystals with direct gaps over 1.2 eV, it missed the refractive index measured below the gap by 3% on average, while Abbe numbers were about a quarter too high, and absorption near the edge was often only half the measured."}, "notes": ["The onsets share the error of HSE06's gap. In our tests on 150 semiconductors to which it gave 1 to 4 eV, HSE06 missed the measured gap by 0.3 eV on average, and was up to about 1 eV too narrow in ionic ones."], "structure": {"cell": {"a": 5.296, "c": 17.942}, "sites": [["K", "6c", 0, 0, 0.2064], ["Pb", "3a", 0, 0, 0], ["B", "6c", 0, 0, 0.4039], ["O", "18h", 0.1502, 0.8498, 0.5918]], "relaxed_in": "r²SCAN", "starting_structure": "a calculated one, made by putting other elements into a structure from the Materials Project or the Crystallography Open Database and relaxing it with the learned potential PET-OMat"}, "values": {"refractive_index_at_long_wavelengths": 1.77, "electronic_permittivity": 3.13, "refractive_index_at_589_nm": 1.81, "refractive_index_at_589_nm_by_polarisation": {"across c": 1.85, "along c": 1.74}, "birefringence_at_long_wavelengths": 0.087, "birefringence_at_589_nm": 0.11, "abbe_number": null, "onset_of_direct_absorption_at_1_per_μm_eV": 3.48, "onset_above_band_gap_eV": 1.42, "onset_of_direct_absorption_at_10_per_μm_eV": 4.04, "direct_absorption_at_589_nm_per_μm": 0, "efficiency_of_an_ideal_solar_cell_0.5_μm_thick_by_direct_absorption_percent": 1.4}, "ground_state": {"method": "r²SCAN", "program": "dft", "energy_above_hull_meV_per_atom": 35, "magnetic_order": "none"}, "notes_on_the_results": {"notes": ["Every transition is moved up by 1.13 eV, which makes the least direct gap 2.06 eV, as in HSE06. That is also its band gap.", "The transition across r²SCAN's least direct gap, at Γ, is forbidden or nearly so: its Kane energy 2|p|²/m is under 0.01 eV. The first transition at that point whose mean Kane energy is 1 eV or more lies 1.43 eV higher.", "Direct absorption that is under 1 per μm, but can still matter in a thick piece, begins at the least direct gap of 2.06 eV.", "Some polarisation reaches 1 per μm at 3.46 eV, and at 3.95 eV all of them do, a spread of 0.49 eV. By axis, it is first reached at 3.46 eV across c and 3.95 eV along c.", "Up to 9 eV, the mean ε₂, smoothed by 0.1 eV, has peaks of 1.7 at 4.9 eV, 1.5 at 5.9 eV and 1.6 at 6.6 eV.", "The mean index rises by 0.0383 from 656 to 486 nm, for an Abbe number of 21.3, which doesn't count, since the crystal absorbs at or near those wavelengths.", "Sunlight (AM1.5G) offers 13.3 mA/cm² above the band gap of 2.06 eV, of which a film 500 nm thick on a mirror, with no reflection at its front, absorbs 0.9. With only the radiative loss of a perfect absorber with that gap, a film's efficiency would be 1.4%. That is as uncertain as the absorption near the edge.", "The shift exceeds the gap that it corrects, so the strength of the absorption near the edge is uncertain. Local fields, which are strong in a molecule or a molecular ion, would lower the index most along its bonds, and can halve the birefringence. If p, d or f levels of Pb form a band edge, spin–orbit coupling mixes them, which can brighten a weak or forbidden transition, though not one that parity forbids, and can shrink the spread between polarisations.", "The remaining notes are on the crystal's structure and ground state.", "At its size, the gap in r²SCAN is typically 20 to 40% too narrow, by our tests, and can be under half the real one."]}, "run_times": {"this_property": ["HSE06 single point (11 atoms, 100 k-points): 10 s on 16 vCPUs (Intel Xeon).", "r²SCAN single point with independent-particle optics (11 atoms, 245 k-points, 70 bands, k·p interpolation between the k-points): 33 s on 4 vCPUs (Intel Xeon).", "r²SCAN single point with independent-particle optics (11 atoms, 245 k-points, 1 k-point for the optics, 15 empty bands): 11 s on 4 vCPUs (Intel Xeon).", "Together these used 5.6 vCPU-minutes."]}}